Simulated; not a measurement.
{"formula": "TlYCu2F8", "space_group": "I422", "property": "electric field gradients and quadrupole couplings", "method": {"name": "r²SCAN+U (U = 3 eV on Cu)", "program": "dft", "known_error": "In our tests on 74 crystals, none a known magnet or with a U, 83 quadrupole couplings lay typically 10% from the measured ones, but small ones can be far off, and in four salts with nearly degenerate d orbitals Fe's Mössbauer splittings were mostly 1.6 to 3 times too large."}, "notes": ["The gradients are for atoms at rest. Vzz is the tensor's principal value of largest size. A coupling is the size of eQVzz/h, for the isotope's tabulated quadrupole moment Q (Stone, IAEA, INDC(NDS)-0833, 2021).", "Spin–orbit coupling is left out, which can move the gradients at and beside Tl. In our tests it moved some heavy elements' by next to nothing, and Bi's in Bi₂Se₃ by over half.", "We haven't compared a gradient at Tl with measurement, so the known error doesn't cover it.", "The gradients are those of the magnetic state, whose order, uneven filling of the orbitals or slight distortion can give a site a gradient or an asymmetry that the structure's symmetry forbids. Where it makes a site's atoms differ, the largest is given. An NQR line leaves out the hyperfine field of that order, which would split it.", "The remaining notes are on the crystal's structure and ground state.", "In our tests on five chlorides and bromides, the gap in r²SCAN with a U was up to 1.5 eV too narrow. We have tested no fluoride, whose gap may be several eV too narrow.", "r²SCAN+U can choose the wrong magnetic order, or give one to a crystal that really has none.", "Where Cu is beyond divalent, the gap and the moments can be false: r²SCAN with a U gave both to LaCuO₃, whose films are paramagnetic metals (Wang et al., arXiv:2504.07369, 2025)."], "caution": "The crystal's structure or ground state is in some doubt; see the notes after the results.", "structure": {"cell": {"a": 5.821, "c": 10.18}, "sites": [["Tl", "2a", 0, 0, 0], ["Y", "2b", 0, 0, 0.5], ["Cu", "4d", 0, 0.5, 0.25], ["F", "16k", 0.1291, 0.2999, 0.6236]], "relaxed_in": "r²SCAN+U (U = 3 eV on Cu)", "starting_structure": "a calculated one, made by putting other elements into a structure from the Materials Project or the Crystallography Open Database and relaxing it with the learned potential PET-OMat"}, "values": {"sites": {"Tl": {"Vzz_1e21_V_per_m2": 8.47, "asymmetry": 0.0}, "Y": {"Vzz_1e21_V_per_m2": 3.26, "asymmetry": 0.0}, "Cu": {"Vzz_1e21_V_per_m2": -16.6, "asymmetry": 0.06, "Vzz_axis": "at right angles to c", "isotope": "63Cu", "quadrupole_coupling_size_MHz": 88.1, "highest_NQR_line_MHz": 44.1}, "F": {"Vzz_1e21_V_per_m2": 9.29, "asymmetry": 0.35}}}, "ground_state": {"method": "r²SCAN+U", "program": "dft", "energy_above_hull_meV_per_atom": 38, "magnetic_order": "antiferromagnetic", "kind_of_order_is_decided_in_this_method": false}, "notes_on_the_results": {"notes": ["Among the atoms of Cu, Vzz lies along 2 different directions.", "By Löwdin's projections, Cu's d orbitals hold 9.16 electrons, and dxy + dx²−y² − (dxz + dyz)/2 − dz² is −0.76, with z along the axis of Vzz. These counts move charge from anions to cations, so they compare only between sites with like neighbours, and to about 0.03 electron. A positive imbalance makes Vzz more positive, but uneven p orbitals, which aren't counted, often outweigh it.", "The remaining notes are on the crystal's structure and ground state.", "The magnetic order is undecided, since the lowest states are too close to rank with confidence.", "The gap depends on the order: in r²SCAN+U and on the same k-points, another state, with a net moment of 2.0 μB per formula unit, has a gap that is 0.14 eV narrower.", "The electrons with a U may settle in several states, and this is the lowest that a search found in this cell."]}, "run_times": {"this_property": ["r²SCAN+U single point with electric field gradients (24 atoms, 128 k-points, spin-polarised): 68 s on 16 vCPUs (Intel Xeon).", "r²SCAN+U single point (24 atoms, 128 k-points, spin-polarised): 53 s on 16 vCPUs (Intel Xeon).", "Together these used 32 vCPU-minutes."]}}